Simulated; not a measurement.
{"formula": "AlGeSe3", "space_group": "P-31m", "property": "orbital make-up of the electronic states", "method": {"name": "r²SCAN+rVV10, with Löwdin's projections of the states", "program": "our DFT code", "known_error": "In our tests on 61 crystals, our DFT code and VASP agreed within 0.05 eV on a centre and 1 point on a share nine times in ten, but another choice of orbitals often changes a share by 10 to 60% of itself, and typically moves a centre by 0.1 eV, or by 0.3 for an early metal's d and 0.7 for a metal's p."}, "notes": ["Our DFT code projects the states on free atoms' orbitals, made orthogonal by Löwdin's method, and our own script averages over energy, so counts and shares are approximate.", "A shell's centre is the mean energy of the middle 80% of its filled states, over all its element's atoms, and its marks are the means around their 10% and 90% points. Its count includes its share of the bonds, so a formally empty shell has one too.", "Energies are from the valence-band top, and states are counted down to −17 eV. A shell may have gaps between its marks, so its centre is a mean and needn't be a level. Weight in a distant band can pull a mark far out, and the centre too.", "The shares of the highest filled and the lowest empty state are means over any states that are degenerate with them. Those within 0.3 eV can differ, since a flatter band nearby can outweigh that state.", "These states are calculated without spin–orbit coupling, which would split Se 4p.", "The remaining notes are on the crystal's structure and ground state.", "The gap in r²SCAN+rVV10 is typically 20 to 30% too narrow, by our tests."], "caution": "Some of these results are doubtful; see the notes after them.", "values": {"filled_shells": {"Al 3p": {"electrons_per_atom": 1.7, "centre_eV": null, "lower_mark_eV": null, "upper_mark_eV": -1.4}, "Ge 4s": {"electrons_per_atom": 1.3, "centre_eV": -9.08, "lower_mark_eV": -14.0, "upper_mark_eV": -4.5}, "Ge 4p": {"electrons_per_atom": 2.4, "centre_eV": null, "lower_mark_eV": null, "upper_mark_eV": -1.1}, "Se 4p": {"electrons_per_atom": 4.4, "centre_eV": -2.47, "lower_mark_eV": -5.6, "upper_mark_eV": -0.6}}, "shares_within_0.3_eV_of_the_valence_band_top_percent": {"Se 4p": 76, "Ge 4p": 14, "Ge 4s": 3, "Al 3p": 2, "the rest": 5}, "shares_within_0.3_eV_of_the_conduction_band_bottom_percent": {"Se 4p": 38, "Ge 4s": 18, "Ge 4p": 18, "Al 3p": 4, "the rest": 23}, "shares_of_the_highest_filled_state_percent": {"Se 4p": 78, "Ge 4p": 12, "Ge 4s": 3, "Al 3p": 2, "the rest": 5}, "shares_of_the_lowest_empty_state_percent": {"Se 4p": 25, "Ge 4s": 17, "Ge 4p": 12, "the rest": 45}}, "structure": {"cell": {"a": 6.364, "c": 6.694}, "sites": [["Al", "2c", "1/3", "2/3", 0], ["Ge", "2e", 0, 0, 0.174], ["Se", "6k", 0.3641, 0, 0.2441]], "relaxed_in": "r²SCAN+rVV10", "starting_structure": "a calculated one, made by putting other elements into a structure from the Materials Project or the Crystallography Open Database and relaxing it with the learned potential PET-OMat"}, "ground_state": {"method": "r²SCAN+rVV10", "program": "our DFT code", "energy_above_hull_meV_per_atom": 12, "magnetic_order": "none"}, "notes_on_the_results": {"notes": ["Part of Al 3p lies far down, among the s bands, which pull its lower mark down to −13.5 eV, and can pull its centre too, which comes out at −5.93 eV, so neither is given as a value.", "Part of Ge 4p lies far down, among the s bands, which pull its lower mark down to −12.9 eV, and can pull its centre too, which comes out at −4.79 eV, so neither is given as a value.", "The rest of the states lies in shells that aren't named, such as most elements' outer s, or in no orbital, as between the atoms. At the lowest empty state it is so large that the named shells are a poor description."]}, "run_times": {"this_property": ["Our DFT code, r²SCAN+rVV10 single point with density of states (10 atoms, 100 k-points, 900-point k-mesh for the density of states): 13 s on 16 vCPUs (AMD EPYC)."]}}